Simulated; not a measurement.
{"material": "amorphous Ti₀.₆Si₀.₄O₂ on GaN", "family": "amorphous insulators on GaN and silicon carbide", "design": {"channel": "GaN", "host": "Ti", "guest": "Si", "share": 0.4, "nitrogen": 0}, "what": "one periodic stack of amorphous Ti₀.₆Si₀.₄O₂ and GaN(0001), with two interfaces", "formula": "Ga120Ti23H18N120O85Si15", "method": "Quenched from the melt with the learned potential PET-MAD, and partly relaxed in r²SCAN with the channel's inner planes held. The barriers use this stack's line-up, HSE06 edges for the channel, and dielectric-dependent PBE0 edges for the vibrating glass. The channel is two mirrored halves, whose backs are capped with hydrogen and face each other across a gap.", "check_against_measurements": {"summary": "Barriers for holes were compared with 18 photoemission values from three groups, mostly of simple oxides on GaN. A change of insulator within one group's values was 0.63 eV off, against 1.03 eV for predicting no change, but among the metal oxides alone it was hardly better than predicting no change. Barriers for electrons failed the same check (1.6 eV off, no better than no change), and oxynitrides, the interface's own dipole and the other properties are unchecked.", "properties": {"barrier for holes": {"bar": "missed, with an error in a change of 0.63 eV, where 0.5 was allowed and predicting no change gives 1.03", "least_change_taken_as_resolved": "0.65 eV"}}, "failed": {"barrier for electrons": "an error in a change of 1.63 eV, against a bar of 0.50 and 1.60 for predicting no change"}}, "known_limit": "Against 12 measured cases on GaN and SiC, ten of this method's conduction edges were within about 0.8 eV, as often high as low. MgO's was about 3 eV too low, and that of an oxide of Al and Ti 1.5 eV too high. So a change in the barrier for electrons between insulators was no better than predicting none.", "caveats": ["By our own rule, a cell is partly crystallised if its cations' strongest Bragg peak is over half a perfect crystal's. Glassy ones have 0.15 to 0.4 of it, and some lie between.", "The hybrid's gaps of these glasses can miss those of real films by about 2 eV either way. Silica's is 9.9 eV against a measured 8.9 (Afanas'ev and Stesmans, 2000), and MgO's barriers on GaN are 2.3 eV for holes and 0.1 for electrons, against a measured 1.2 and 2.8 (Supardan and colleagues, 2019)."], "against_photoemission": "This very pair wasn't compared. In the check's TiO₂ on GaN, the insulator's conduction edge over the channel's valence edge is 0.53 eV above one group's measured value, and the barrier for holes is 0.34 eV above one group's measured value. This design may miss by another amount.", "quench_ps": 13.8, "partly_crystallised": false, "strongest_bragg_peak_of_the_cations": 0.213, "barriers_ev": {"electrons": 1.674, "holes": 1.291}, "r2scan_gap_at_one_k_point_ev": 2.261, "largest_force_left_ev_angstrom": 0.527, "structure_from_learned_potential": {"lattice_angstrom": [[9.567, 5.524, 0.0], [-9.567, 5.524, 0.0], [0.0, 0.0, 47.083]], "sites_fractional": [["Ga", 0.0029, 0.5051, 0.5942], ["Ga", 0.1789, 0.8375, 0.5957], ["Ga", 0.0022, 0.0031, 0.5921], ["Ga", 0.168, 0.3357, 0.5933], ["Ga", 0.3381, 0.6684, 0.5976], ["Ga", 0.3317, 0.17, 0.5987], ["Ga", 0.5038, 0.5034, 0.5963], ["Ga", 0.6713, 0.8339, 0.596], ["Ga", 0.5072, 0.0012, 0.5969], ["Ga", 0.6635, 0.3334, 0.5943], ["Ga", 0.8308, 0.6631, 0.5939], ["Ga", 0.8383, 0.1678, 0.5971], ["N", 0.1739, 0.6696, 0.5819], ["N", 0.3426, 0.0097, 0.583], ["N", 0.1699, 0.1687, 0.581], ["N", 0.3363, 0.503, 0.5828], ["N", 0.5033, 0.8329, 0.5827], ["N", 0.4959, 0.3335, 0.5822], ["N", 0.6671, 0.6666, 0.581], ["N", 0.8342, 0.0034, 0.5812], ["N", 0.6725, 0.1691, 0.5834], ["N", 0.8317, 0.4978, 0.5813], ["N", 0.006, 0.8334, 0.5834], ["N", 0.9988, 0.3355, 0.5821], ["Ga", 0.1685, 0.6673, 0.5407], ["Ga", 0.3354, 0.0026, 0.5414], ["Ga", 0.1685, 0.1673, 0.5401], ["Ga", 0.3345, 0.5014, 0.541], ["Ga", 0.5001, 0.8329, 0.5413], ["Ga", 0.4983, 0.333, 0.541], ["Ga", 0.666, 0.6664, 0.5403], ["Ga", 0.8324, 0.0005, 0.5402], ["Ga", 0.6676, 0.1665, 0.5412], ["Ga", 0.8328, 0.4993, 0.5402], ["Ga", 0.0012, 0.8329, 0.5408], ["Ga", 0.9989, 0.333, 0.5406], ["N", 0.0, 0.5, 0.5272], ["N", 0.1667, 0.8333, 0.5272], ["N", 0.0, 0.0, 0.5272], ["N", 0.1667, 0.3333, 0.5272], ["N", 0.3333, 0.6667, 0.5272], ["N", 0.3333, 0.1667, 0.5272], ["N", 0.5, 0.5, 0.5272], ["N", 0.6667, 0.8333, 0.5272], ["N", 0.5, 0.0, 0.5272], ["N", 0.6667, 0.3333, 0.5272], ["N", 0.8333, 0.6667, 0.5272], ["N", 0.8333, 0.1667, 0.5272], ["Ga", 0.0, 0.5, 0.4856], ["Ga", 0.1667, 0.8333, 0.4856], ["Ga", 0.0, 0.0, 0.4856], ["Ga", 0.1667, 0.3333, 0.4856], ["Ga", 0.3333, 0.6667, 0.4856], ["Ga", 0.3333, 0.1667, 0.4856], ["Ga", 0.5, 0.5, 0.4856], ["Ga", 0.6667, 0.8333, 0.4856], ["Ga", 0.5, 0.0, 0.4856], ["Ga", 0.6667, 0.3333, 0.4856], ["Ga", 0.8333, 0.6667, 0.4856], ["Ga", 0.8333, 0.1667, 0.4856], ["N", 0.1667, 0.6667, 0.472], ["N", 0.3333, 1.0, 0.472], ["N", 0.1667, 0.1667, 0.472], ["N", 0.3333, 0.5, 0.472], ["N", 0.5, 0.8333, 0.472], ["N", 0.5, 0.3333, 0.472], ["N", 0.6667, 0.6667, 0.472], ["N", 0.8333, 1.0, 0.472], ["N", 0.6667, 0.1667, 0.472], ["N", 0.8333, 0.5, 0.472], ["N", 0.0, 0.8333, 0.472], ["N", 1.0, 0.3333, 0.472], ["Ga", 0.1667, 0.6667, 0.4304], ["Ga", 0.3333, 1.0, 0.4304], ["Ga", 0.1667, 0.1667, 0.4304], ["Ga", 0.3333, 0.5, 0.4304], ["Ga", 0.5, 0.8333, 0.4304], ["Ga", 0.5, 0.3333, 0.4304], ["Ga", 0.6667, 0.6667, 0.4304], ["Ga", 0.8333, 1.0, 0.4304], ["Ga", 0.6667, 0.1667, 0.4304], ["Ga", 0.8333, 0.5, 0.4304], ["Ga", 0.0, 0.8333, 0.4304], ["Ga", 1.0, 0.3333, 0.4304], ["N", 0.0, 0.5, 0.4168], ["N", 0.1667, 0.8333, 0.4168], ["N", 0.0, 0.0, 0.4168], ["N", 0.1667, 0.3333, 0.4168], ["N", 0.3333, 0.6667, 0.4168], ["N", 0.3333, 0.1667, 0.4168], ["N", 0.5, 0.5, 0.4168], ["N", 0.6667, 0.8333, 0.4168], ["N", 0.5, 0.0, 0.4168], ["N", 0.6667, 0.3333, 0.4168], ["N", 0.8333, 0.6667, 0.4168], ["N", 0.8333, 0.1667, 0.4168], ["Ga", 0.0, 0.5, 0.3753], ["Ga", 0.1667, 0.8333, 0.3753], ["Ga", 0.0, 0.0, 0.3753], ["Ga", 0.1667, 0.3333, 0.3753], ["Ga", 0.3333, 0.6667, 0.3753], ["Ga", 0.3333, 0.1667, 0.3753], ["Ga", 0.5, 0.5, 0.3753], ["Ga", 0.6667, 0.8333, 0.3753], ["Ga", 0.5, 0.0, 0.3753], ["Ga", 0.6667, 0.3333, 0.3753], ["Ga", 0.8333, 0.6667, 0.3753], ["Ga", 0.8333, 0.1667, 0.3753], ["N", 0.1667, 0.6667, 0.3617], ["N", 0.3333, 1.0, 0.3617], ["N", 0.1667, 0.1667, 0.3617], ["N", 0.3333, 0.5, 0.3617], ["N", 0.5, 0.8333, 0.3617], ["N", 0.5, 0.3333, 0.3617], ["N", 0.6667, 0.6667, 0.3617], ["N", 0.8333, 1.0, 0.3617], ["N", 0.6667, 0.1667, 0.3617], ["N", 0.8333, 0.5, 0.3617], ["N", 0.0, 0.8333, 0.3617], ["N", 1.0, 0.3333, 0.3617], ["H", 0.3333, 1.0, 0.34], ["H", 0.1667, 0.1667, 0.34], ["H", 0.3333, 0.5, 0.34], ["H", 0.5, 0.8333, 0.34], ["H", 0.6667, 0.6667, 0.34], ["H", 0.6667, 0.1667, 0.34], ["H", 0.8333, 0.5, 0.34], ["H", 0.0, 0.8333, 0.34], ["H", 1.0, 0.3333, 0.34], ["Ga", 0.9967, 0.4959, 0.0002], ["Ga", 0.1728, 0.8351, 0.9971], ["Ga", 0.0029, 0.9991, 0.9982], ["Ga", 0.1622, 0.3298, 0.0016], ["Ga", 0.3296, 0.6633, 0.9979], ["Ga", 0.3336, 0.1727, 0.0006], ["Ga", 0.4975, 0.4959, 0.9998], ["Ga", 0.6619, 0.8294, 0.0065], ["Ga", 0.5037, 0.0028, 0.9981], ["Ga", 0.6586, 0.325, 0.001], ["Ga", 0.8304, 0.6642, 0.9982], ["Ga", 0.8313, 0.1643, 0.0001], ["N", 0.1643, 0.6652, 0.0127], ["N", 0.337, 0.0041, 0.0122], ["N", 0.1606, 0.1636, 0.0154], ["N", 0.3301, 0.498, 0.0125], ["N", 0.4949, 0.8301, 0.0138], ["N", 0.4991, 0.3349, 0.0153], ["N", 0.6655, 0.6651, 0.0145], ["N", 0.8327, 0.9962, 0.0124], ["N", 0.6673, 0.1621, 0.0145], ["N", 0.8281, 0.496, 0.0125], ["N", 0.0018, 0.8308, 0.0112], ["N", 0.9967, 0.3293, 0.0147], ["Ga", 0.1665, 0.6669, 0.0543], ["Ga", 0.3339, 0.0007, 0.0541], ["Ga", 0.166, 0.1663, 0.0557], ["Ga", 0.3332, 0.5001, 0.0545], ["Ga", 0.4976, 0.833, 0.0555], ["Ga", 0.4997, 0.3334, 0.0557], ["Ga", 0.6668, 0.6649, 0.0558], ["Ga", 0.8354, 0.0013, 0.0552], ["Ga", 0.6665, 0.1657, 0.0553], ["Ga", 0.8325, 0.4993, 0.0545], ["Ga", 0.0009, 0.8331, 0.0537], ["Ga", 0.9998, 0.333, 0.0555], ["N", 0.0, 0.5, 0.0688], ["N", 0.1667, 0.8333, 0.0688], ["N", 0.0, 0.0, 0.0688], ["N", 0.1667, 0.3333, 0.0688], ["N", 0.3333, 0.6667, 0.0688], ["N", 0.3333, 0.1667, 0.0688], ["N", 0.5, 0.5, 0.0688], ["N", 0.6667, 0.8333, 0.0688], ["N", 0.5, 0.0, 0.0688], ["N", 0.6667, 0.3333, 0.0688], ["N", 0.8333, 0.6667, 0.0688], ["N", 0.8333, 0.1667, 0.0688], ["Ga", 0.0, 0.5, 0.1103], ["Ga", 0.1667, 0.8333, 0.1103], ["Ga", 0.0, 0.0, 0.1103], ["Ga", 0.1667, 0.3333, 0.1103], ["Ga", 0.3333, 0.6667, 0.1103], ["Ga", 0.3333, 0.1667, 0.1103], ["Ga", 0.5, 0.5, 0.1103], ["Ga", 0.6667, 0.8333, 0.1103], ["Ga", 0.5, 0.0, 0.1103], ["Ga", 0.6667, 0.3333, 0.1103], ["Ga", 0.8333, 0.6667, 0.1103], ["Ga", 0.8333, 0.1667, 0.1103], ["N", 0.1667, 0.6667, 0.1239], ["N", 0.3333, 1.0, 0.1239], ["N", 0.1667, 0.1667, 0.1239], ["N", 0.3333, 0.5, 0.1239], ["N", 0.5, 0.8333, 0.1239], ["N", 0.5, 0.3333, 0.1239], ["N", 0.6667, 0.6667, 0.1239], ["N", 0.8333, 1.0, 0.1239], ["N", 0.6667, 0.1667, 0.1239], ["N", 0.8333, 0.5, 0.1239], ["N", 0.0, 0.8333, 0.1239], ["N", 1.0, 0.3333, 0.1239], ["Ga", 0.1667, 0.6667, 0.1655], ["Ga", 0.3333, 1.0, 0.1655], ["Ga", 0.1667, 0.1667, 0.1655], ["Ga", 0.3333, 0.5, 0.1655], ["Ga", 0.5, 0.8333, 0.1655], ["Ga", 0.5, 0.3333, 0.1655], ["Ga", 0.6667, 0.6667, 0.1655], ["Ga", 0.8333, 1.0, 0.1655], ["Ga", 0.6667, 0.1667, 0.1655], ["Ga", 0.8333, 0.5, 0.1655], ["Ga", 0.0, 0.8333, 0.1655], ["Ga", 1.0, 0.3333, 0.1655], ["N", 0.0, 0.5, 0.1791], ["N", 0.1667, 0.8333, 0.1791], ["N", 0.0, 0.0, 0.1791], ["N", 0.1667, 0.3333, 0.1791], ["N", 0.3333, 0.6667, 0.1791], ["N", 0.3333, 0.1667, 0.1791], ["N", 0.5, 0.5, 0.1791], ["N", 0.6667, 0.8333, 0.1791], ["N", 0.5, 0.0, 0.1791], ["N", 0.6667, 0.3333, 0.1791], ["N", 0.8333, 0.6667, 0.1791], ["N", 0.8333, 0.1667, 0.1791], ["Ga", 0.0, 0.5, 0.2206], ["Ga", 0.1667, 0.8333, 0.2206], ["Ga", 0.0, 0.0, 0.2206], ["Ga", 0.1667, 0.3333, 0.2206], ["Ga", 0.3333, 0.6667, 0.2206], ["Ga", 0.3333, 0.1667, 0.2206], ["Ga", 0.5, 0.5, 0.2206], ["Ga", 0.6667, 0.8333, 0.2206], ["Ga", 0.5, 0.0, 0.2206], ["Ga", 0.6667, 0.3333, 0.2206], ["Ga", 0.8333, 0.6667, 0.2206], ["Ga", 0.8333, 0.1667, 0.2206], ["N", 0.1667, 0.6667, 0.2342], ["N", 0.3333, 1.0, 0.2342], ["N", 0.1667, 0.1667, 0.2342], ["N", 0.3333, 0.5, 0.2342], ["N", 0.5, 0.8333, 0.2342], ["N", 0.5, 0.3333, 0.2342], ["N", 0.6667, 0.6667, 0.2342], ["N", 0.8333, 1.0, 0.2342], ["N", 0.6667, 0.1667, 0.2342], ["N", 0.8333, 0.5, 0.2342], ["N", 0.0, 0.8333, 0.2342], ["N", 1.0, 0.3333, 0.2342], ["H", 0.3333, 1.0, 0.2559], ["H", 0.1667, 0.1667, 0.2559], ["H", 0.3333, 0.5, 0.2559], ["H", 0.5, 0.8333, 0.2559], ["H", 0.6667, 0.6667, 0.2559], ["H", 0.6667, 0.1667, 0.2559], ["H", 0.8333, 0.5, 0.2559], ["H", 0.0, 0.8333, 0.2559], ["H", 1.0, 0.3333, 0.2559], ["O", 0.9991, 0.0233, 0.6315], ["Ti", 0.8733, 0.8358, 0.65], ["O", 0.4331, 0.3446, 0.882], ["O", 0.2153, 0.7133, 0.9062], ["O", 0.1481, 0.9926, 0.8244], ["O", 0.9219, 0.1173, 0.7643], ["O", 0.6722, 0.5431, 0.7786], ["O", 0.0077, 0.5488, 0.6316], ["O", 0.3997, 0.3837, 0.798], ["O", 0.5581, 0.9848, 0.6344], ["O", 0.6781, 0.6292, 0.7281], ["O", 0.9597, 0.0543, 0.817], ["O", 0.897, 0.2696, 0.8051], ["Si", 0.1617, 0.1854, 0.9501], ["O", 0.4659, 0.2233, 0.8359], ["Ti", 0.9625, 0.9278, 0.8466], ["O", 0.6838, 0.955, 0.6853], ["Ti", 0.3717, 0.5313, 0.6649], ["Ti", 0.298, 0.0342, 0.8445], ["O", 0.4438, 0.3708, 0.7378], ["O", 0.4864, 0.9218, 0.9084], ["O", 0.7152, 0.1689, 0.7585], ["O", 0.6428, 0.6551, 0.917], ["O", 0.2419, 0.7385, 0.6842], ["Ti", 0.3062, 0.33, 0.7635], ["Ti", 0.8282, 0.1165, 0.8399], ["Si", 0.2618, 0.1932, 0.6694], ["O", 0.2014, 0.2099, 0.9167], ["O", 0.2126, 0.4923, 0.6852], ["O", 0.6846, 0.2077, 0.9198], ["O", 0.8928, 0.0357, 0.8641], ["Si", 0.9714, 0.3198, 0.9478], ["Si", 0.8119, 0.1466, 0.7814], ["O", 0.2298, 0.8552, 0.9596], ["O", 0.6545, 0.0466, 0.8579], ["Si", 0.0232, 0.1728, 0.6457], ["O", 0.2276, 0.436, 0.7598], ["O", 0.6274, 0.4857, 0.8412], ["Ti", 0.6323, 0.4599, 0.7424], ["O", 0.1009, 0.1647, 0.6746], ["Si", 0.6996, 0.791, 0.8969], ["O", 0.7666, 0.4975, 0.6757], ["Ti", 0.5775, 0.4034, 0.6585], ["O", 0.8381, 0.1726, 0.9603], ["Si", 0.4439, 0.1248, 0.6999], ["O", 0.7763, 0.2551, 0.6857], ["O", 0.5334, 0.9599, 0.961], ["Ti", 0.5073, 0.846, 0.7943], ["Ti", 0.0112, 0.0358, 0.7812], ["O", 0.8485, 0.7695, 0.8262], ["Ti", 0.6483, 0.0237, 0.93], ["O", 0.3052, 0.2328, 0.9666], ["Ti", 0.5596, 0.3942, 0.8044], ["O", 0.5472, 0.2836, 0.689], ["O", 0.0898, 0.5345, 0.7883], ["Ti", 0.9495, 0.6258, 0.6569], ["O", 0.9285, 0.5477, 0.8823], ["O", 0.357, 0.7085, 0.7738], ["O", 0.8034, 0.6601, 0.9603], ["O", 0.96, 0.3305, 0.9141], ["Si", 0.5529, 0.1306, 0.7631], ["O", 0.4302, 0.1768, 0.92], ["O", 0.1424, 0.317, 0.6316], ["O", 0.8157, 0.6496, 0.6332], ["Ti", 0.6777, 0.0835, 0.6663], ["Si", 0.3272, 0.2054, 0.9002], ["O", 0.7281, 0.8322, 0.6321], ["Si", 0.5859, 0.2662, 0.934], ["O", 0.5007, 0.6561, 0.687], ["O", 0.0349, 0.0363, 0.96], ["O", 0.9867, 0.4572, 0.9626], ["O", 0.5661, 0.2745, 0.7772], ["O", 0.4757, 0.1114, 0.7327], ["Ti", 0.8457, 0.3597, 0.8882], ["O", 0.1621, 0.5992, 0.7338], ["O", 0.3126, 0.8852, 0.8589], ["Ti", 0.5021, 0.8847, 0.8662], ["O", 0.9099, 0.8573, 0.7691], ["Ti", 0.6696, 0.7901, 0.7045], ["O", 0.2688, 0.8587, 0.6309], ["O", 0.2884, 0.0984, 0.6925], ["O", 0.3651, 0.674, 0.6379], ["O", 0.3051, 0.1675, 0.6377], ["Ti", 0.3697, 0.8412, 0.6562], ["Si", 0.813, 0.4069, 0.6972], ["O", 0.4786, 0.0213, 0.6807], ["O", 0.6203, 0.3178, 0.6326], ["O", 0.8281, 0.8208, 0.6864], ["O", 0.8216, 0.7852, 0.8781], ["O", 0.8675, 0.1598, 0.6394], ["Si", 0.5496, 0.3437, 0.8612], ["O", 0.2466, 0.0829, 0.8769], ["Si", 0.1564, 0.5874, 0.7], ["O", 0.6612, 0.4328, 0.9284], ["Ti", 0.722, 0.7425, 0.7654], ["O", 0.1327, 0.5773, 0.8469], ["O", 0.4729, 0.9936, 0.7822], ["O", 0.5231, 0.5151, 0.9622], ["Ti", 0.3297, 0.8048, 0.9376], ["O", 0.6692, 0.3249, 0.8753], ["O", 0.7121, 0.0231, 0.8038], ["O", 0.5751, 0.2364, 0.9676], ["Ti", 0.1317, 0.6986, 0.8727], ["O", 0.8802, 0.5332, 0.8247], ["O", 0.0332, 0.8081, 0.6578], ["Ti", 0.9941, 0.4624, 0.8216], ["O", 0.7334, 0.9275, 0.9175], ["O", 0.765, 0.4185, 0.7286], ["Si", 0.6595, 0.5685, 0.9426], ["O", 0.187, 0.1469, 0.7661], ["O", 0.508, 0.5058, 0.6358], ["Si", 0.2121, 0.5743, 0.765], ["O", 0.4562, 0.8118, 0.8295], ["O", 0.9859, 0.5242, 0.6917], ["O", 0.3351, 0.6752, 0.9591], ["O", 0.6138, 0.7555, 0.7905], ["O", 0.3714, 0.3609, 0.6751], ["O", 0.572, 0.7737, 0.8765], ["O", 0.6836, 0.8523, 0.7392], ["Ti", 0.8476, 0.643, 0.8508], ["O", 0.9003, 0.3049, 0.8561], ["O", 0.1134, 0.3054, 0.9593], ["O", 0.0315, 0.7868, 0.8597]]}, "structure_after_r2scan": {"lattice_angstrom": [[9.567, 5.524, 0.0], [-9.567, 5.524, 0.0], [0.0, 0.0, 47.083]], "sites_fractional": [["Ga", 0.9994, 0.504, 0.595], ["Ga", 0.1742, 0.8353, 0.5956], ["Ga", 0.9986, 0.0006, 0.5925], ["Ga", 0.1644, 0.3335, 0.5935], ["Ga", 0.334, 0.6662, 0.5973], ["Ga", 0.3287, 0.1681, 0.5989], ["Ga", 0.5001, 0.5009, 0.5965], ["Ga", 0.6679, 0.8324, 0.5962], ["Ga", 0.5031, 0.9988, 0.5969], ["Ga", 0.6596, 0.3307, 0.5948], ["Ga", 0.8274, 0.6617, 0.5942], ["Ga", 0.8345, 0.166, 0.5971], ["N", 0.1701, 0.6677, 0.5819], ["N", 0.3391, 0.0075, 0.5832], ["N", 0.1668, 0.1666, 0.5814], ["N", 0.3329, 0.5006, 0.5828], ["N", 0.5, 0.8311, 0.5827], ["N", 0.4931, 0.3317, 0.5823], ["N", 0.6637, 0.6648, 0.5813], ["N", 0.8315, 0.0018, 0.5812], ["N", 0.6691, 0.1668, 0.5835], ["N", 0.8282, 0.4961, 0.5816], ["N", 0.0022, 0.8316, 0.5833], ["N", 0.996, 0.3347, 0.5823], ["Ga", 0.1679, 0.6669, 0.5407], ["Ga", 0.335, 0.0024, 0.5415], ["Ga", 0.1681, 0.167, 0.5404], ["Ga", 0.3341, 0.501, 0.5411], ["Ga", 0.4999, 0.8327, 0.5413], ["Ga", 0.4981, 0.3329, 0.5411], ["Ga", 0.6656, 0.6663, 0.5405], ["Ga", 0.8321, 0.0003, 0.5404], ["Ga", 0.6673, 0.1664, 0.5413], ["Ga", 0.8324, 0.4991, 0.5404], ["Ga", 0.0007, 0.8327, 0.5408], ["Ga", 0.9986, 0.3331, 0.5408], ["N", 0.0, 0.5, 0.5272], ["N", 0.1667, 0.8333, 0.5272], ["N", 0.0, 0.0, 0.5272], ["N", 0.1667, 0.3333, 0.5272], ["N", 0.3333, 0.6667, 0.5272], ["N", 0.3333, 0.1667, 0.5272], ["N", 0.5, 0.5, 0.5272], ["N", 0.6667, 0.8333, 0.5272], ["N", 0.5, 0.0, 0.5272], ["N", 0.6667, 0.3333, 0.5272], ["N", 0.8333, 0.6667, 0.5272], ["N", 0.8333, 0.1667, 0.5272], ["Ga", 0.0, 0.5, 0.4856], ["Ga", 0.1667, 0.8333, 0.4856], ["Ga", 0.0, 0.0, 0.4856], ["Ga", 0.1667, 0.3333, 0.4856], ["Ga", 0.3333, 0.6667, 0.4856], ["Ga", 0.3333, 0.1667, 0.4856], ["Ga", 0.5, 0.5, 0.4856], ["Ga", 0.6667, 0.8333, 0.4856], ["Ga", 0.5, 0.0, 0.4856], ["Ga", 0.6667, 0.3333, 0.4856], ["Ga", 0.8333, 0.6667, 0.4856], ["Ga", 0.8333, 0.1667, 0.4856], ["N", 0.1667, 0.6667, 0.472], ["N", 0.3333, 1.0, 0.472], ["N", 0.1667, 0.1667, 0.472], ["N", 0.3333, 0.5, 0.472], ["N", 0.5, 0.8333, 0.472], ["N", 0.5, 0.3333, 0.472], ["N", 0.6667, 0.6667, 0.472], ["N", 0.8333, 1.0, 0.472], ["N", 0.6667, 0.1667, 0.472], ["N", 0.8333, 0.5, 0.472], ["N", 0.0, 0.8333, 0.472], ["N", 1.0, 0.3333, 0.472], ["Ga", 0.1667, 0.6667, 0.4304], ["Ga", 0.3333, 1.0, 0.4304], ["Ga", 0.1667, 0.1667, 0.4304], ["Ga", 0.3333, 0.5, 0.4304], ["Ga", 0.5, 0.8333, 0.4304], ["Ga", 0.5, 0.3333, 0.4304], ["Ga", 0.6667, 0.6667, 0.4304], ["Ga", 0.8333, 1.0, 0.4304], ["Ga", 0.6667, 0.1667, 0.4304], ["Ga", 0.8333, 0.5, 0.4304], ["Ga", 0.0, 0.8333, 0.4304], ["Ga", 1.0, 0.3333, 0.4304], ["N", 0.0, 0.5, 0.4168], ["N", 0.1667, 0.8333, 0.4168], ["N", 0.0, 0.0, 0.4168], ["N", 0.1667, 0.3333, 0.4168], ["N", 0.3333, 0.6667, 0.4168], ["N", 0.3333, 0.1667, 0.4168], ["N", 0.5, 0.5, 0.4168], ["N", 0.6667, 0.8333, 0.4168], ["N", 0.5, 0.0, 0.4168], ["N", 0.6667, 0.3333, 0.4168], ["N", 0.8333, 0.6667, 0.4168], ["N", 0.8333, 0.1667, 0.4168], ["Ga", 0.0, 0.5, 0.3753], ["Ga", 0.1667, 0.8333, 0.3753], ["Ga", 0.0, 0.0, 0.3753], ["Ga", 0.1667, 0.3333, 0.3753], ["Ga", 0.3333, 0.6667, 0.3753], ["Ga", 0.3333, 0.1667, 0.3753], ["Ga", 0.5, 0.5, 0.3753], ["Ga", 0.6667, 0.8333, 0.3753], ["Ga", 0.5, 0.0, 0.3753], ["Ga", 0.6667, 0.3333, 0.3753], ["Ga", 0.8333, 0.6667, 0.3753], ["Ga", 0.8333, 0.1667, 0.3753], ["N", 0.1667, 0.6667, 0.3617], ["N", 0.3333, 1.0, 0.3617], ["N", 0.1667, 0.1667, 0.3617], ["N", 0.3333, 0.5, 0.3617], ["N", 0.5, 0.8333, 0.3617], ["N", 0.5, 0.3333, 0.3617], ["N", 0.6667, 0.6667, 0.3617], ["N", 0.8333, 1.0, 0.3617], ["N", 0.6667, 0.1667, 0.3617], ["N", 0.8333, 0.5, 0.3617], ["N", 0.0, 0.8333, 0.3617], ["N", 1.0, 0.3333, 0.3617], ["H", 0.3333, 1.0, 0.34], ["H", 0.1667, 0.1667, 0.34], ["H", 0.3333, 0.5, 0.34], ["H", 0.5, 0.8333, 0.34], ["H", 0.6667, 0.6667, 0.34], ["H", 0.6667, 0.1667, 0.34], ["H", 0.8333, 0.5, 0.34], ["H", 0.0, 0.8333, 0.34], ["H", 1.0, 0.3333, 0.34], ["Ga", 0.9985, 0.4961, 0.999], ["Ga", 0.1758, 0.8366, 0.9962], ["Ga", 0.0052, 0.9999, 0.9986], ["Ga", 0.1654, 0.3305, 0.0015], ["Ga", 0.3333, 0.6661, 0.9972], ["Ga", 0.3339, 0.1756, 0.0013], ["Ga", 0.5017, 0.4994, 0.9987], ["Ga", 0.6644, 0.83, 0.0063], ["Ga", 0.5075, 0.0049, 0.9986], ["Ga", 0.665, 0.3299, 0.0031], ["Ga", 0.8356, 0.6705, 0.9995], ["Ga", 0.8321, 0.165, 0.0005], ["N", 0.1666, 0.6659, 0.0118], ["N", 0.3394, 0.0063, 0.0117], ["N", 0.1612, 0.1644, 0.0159], ["N", 0.3335, 0.5001, 0.0119], ["N", 0.4974, 0.8316, 0.0138], ["N", 0.5017, 0.3377, 0.0152], ["N", 0.6675, 0.6661, 0.0149], ["N", 0.8351, 0.9975, 0.0125], ["N", 0.6696, 0.1635, 0.0153], ["N", 0.8343, 0.5016, 0.0128], ["N", 0.0077, 0.8347, 0.0118], ["N", 0.9992, 0.3308, 0.0143], ["Ga", 0.1666, 0.6669, 0.0538], ["Ga", 0.334, 0.0009, 0.054], ["Ga", 0.1658, 0.1665, 0.056], ["Ga", 0.3338, 0.5005, 0.0542], ["Ga", 0.4978, 0.8329, 0.0554], ["Ga", 0.4996, 0.3341, 0.0556], ["Ga", 0.6667, 0.6649, 0.0559], ["Ga", 0.8356, 0.0012, 0.0551], ["Ga", 0.6666, 0.1654, 0.0558], ["Ga", 0.8341, 0.5006, 0.0546], ["Ga", 0.0021, 0.8339, 0.0539], ["Ga", 1.0, 0.3334, 0.0553], ["N", 0.0, 0.5, 0.0688], ["N", 0.1667, 0.8333, 0.0688], ["N", 0.0, 0.0, 0.0688], ["N", 0.1667, 0.3333, 0.0688], ["N", 0.3333, 0.6667, 0.0688], ["N", 0.3333, 0.1667, 0.0688], ["N", 0.5, 0.5, 0.0688], ["N", 0.6667, 0.8333, 0.0688], ["N", 0.5, 0.0, 0.0688], ["N", 0.6667, 0.3333, 0.0688], ["N", 0.8333, 0.6667, 0.0688], ["N", 0.8333, 0.1667, 0.0688], ["Ga", 0.0, 0.5, 0.1103], ["Ga", 0.1667, 0.8333, 0.1103], ["Ga", 0.0, 0.0, 0.1103], ["Ga", 0.1667, 0.3333, 0.1103], ["Ga", 0.3333, 0.6667, 0.1103], ["Ga", 0.3333, 0.1667, 0.1103], ["Ga", 0.5, 0.5, 0.1103], ["Ga", 0.6667, 0.8333, 0.1103], ["Ga", 0.5, 0.0, 0.1103], ["Ga", 0.6667, 0.3333, 0.1103], ["Ga", 0.8333, 0.6667, 0.1103], ["Ga", 0.8333, 0.1667, 0.1103], ["N", 0.1667, 0.6667, 0.1239], ["N", 0.3333, 1.0, 0.1239], ["N", 0.1667, 0.1667, 0.1239], ["N", 0.3333, 0.5, 0.1239], ["N", 0.5, 0.8333, 0.1239], ["N", 0.5, 0.3333, 0.1239], ["N", 0.6667, 0.6667, 0.1239], ["N", 0.8333, 1.0, 0.1239], ["N", 0.6667, 0.1667, 0.1239], ["N", 0.8333, 0.5, 0.1239], ["N", 0.0, 0.8333, 0.1239], ["N", 1.0, 0.3333, 0.1239], ["Ga", 0.1667, 0.6667, 0.1655], ["Ga", 0.3333, 1.0, 0.1655], ["Ga", 0.1667, 0.1667, 0.1655], ["Ga", 0.3333, 0.5, 0.1655], ["Ga", 0.5, 0.8333, 0.1655], ["Ga", 0.5, 0.3333, 0.1655], ["Ga", 0.6667, 0.6667, 0.1655], ["Ga", 0.8333, 1.0, 0.1655], ["Ga", 0.6667, 0.1667, 0.1655], ["Ga", 0.8333, 0.5, 0.1655], ["Ga", 0.0, 0.8333, 0.1655], ["Ga", 1.0, 0.3333, 0.1655], ["N", 0.0, 0.5, 0.1791], ["N", 0.1667, 0.8333, 0.1791], ["N", 0.0, 0.0, 0.1791], ["N", 0.1667, 0.3333, 0.1791], ["N", 0.3333, 0.6667, 0.1791], ["N", 0.3333, 0.1667, 0.1791], ["N", 0.5, 0.5, 0.1791], ["N", 0.6667, 0.8333, 0.1791], ["N", 0.5, 0.0, 0.1791], ["N", 0.6667, 0.3333, 0.1791], ["N", 0.8333, 0.6667, 0.1791], ["N", 0.8333, 0.1667, 0.1791], ["Ga", 0.0, 0.5, 0.2206], ["Ga", 0.1667, 0.8333, 0.2206], ["Ga", 0.0, 0.0, 0.2206], ["Ga", 0.1667, 0.3333, 0.2206], ["Ga", 0.3333, 0.6667, 0.2206], ["Ga", 0.3333, 0.1667, 0.2206], ["Ga", 0.5, 0.5, 0.2206], ["Ga", 0.6667, 0.8333, 0.2206], ["Ga", 0.5, 0.0, 0.2206], ["Ga", 0.6667, 0.3333, 0.2206], ["Ga", 0.8333, 0.6667, 0.2206], ["Ga", 0.8333, 0.1667, 0.2206], ["N", 0.1667, 0.6667, 0.2342], ["N", 0.3333, 1.0, 0.2342], ["N", 0.1667, 0.1667, 0.2342], ["N", 0.3333, 0.5, 0.2342], ["N", 0.5, 0.8333, 0.2342], ["N", 0.5, 0.3333, 0.2342], ["N", 0.6667, 0.6667, 0.2342], ["N", 0.8333, 1.0, 0.2342], ["N", 0.6667, 0.1667, 0.2342], ["N", 0.8333, 0.5, 0.2342], ["N", 0.0, 0.8333, 0.2342], ["N", 1.0, 0.3333, 0.2342], ["H", 0.3333, 1.0, 0.2559], ["H", 0.1667, 0.1667, 0.2559], ["H", 0.3333, 0.5, 0.2559], ["H", 0.5, 0.8333, 0.2559], ["H", 0.6667, 0.6667, 0.2559], ["H", 0.6667, 0.1667, 0.2559], ["H", 0.8333, 0.5, 0.2559], ["H", 0.0, 0.8333, 0.2559], ["H", 1.0, 0.3333, 0.2559], ["O", 0.9903, 0.0186, 0.6319], ["Ti", 0.8588, 0.8318, 0.6515], ["O", 0.4326, 0.3602, 0.8827], ["O", 0.2566, 0.7302, 0.9007], ["O", 0.1283, 0.0121, 0.8422], ["O", 0.8843, 0.1146, 0.759], ["O", 0.6358, 0.524, 0.7766], ["O", 0.9989, 0.5484, 0.6322], ["O", 0.358, 0.3515, 0.7976], ["O", 0.5405, 0.9785, 0.6347], ["O", 0.6456, 0.6141, 0.7256], ["O", 0.9689, 0.0311, 0.8056], ["O", 0.8601, 0.2587, 0.8035], ["Si", 0.1643, 0.1883, 0.9503], ["O", 0.4673, 0.2347, 0.8382], ["Ti", 0.9363, 0.9389, 0.8403], ["O", 0.6645, 0.9474, 0.6853], ["Ti", 0.3479, 0.5191, 0.664], ["Ti", 0.2977, 0.0425, 0.8498], ["O", 0.4174, 0.3544, 0.7364], ["O", 0.4903, 0.9476, 0.9097], ["O", 0.6752, 0.1539, 0.758], ["O", 0.6727, 0.6823, 0.916], ["O", 0.2217, 0.7269, 0.6838], ["Ti", 0.2777, 0.3076, 0.7615], ["Ti", 0.7692, 0.1237, 0.8383], ["Si", 0.2465, 0.1874, 0.6695], ["O", 0.2048, 0.2109, 0.9169], ["O", 0.1877, 0.4787, 0.6838], ["O", 0.687, 0.2281, 0.9177], ["O", 0.8686, 0.0555, 0.8526], ["Si", 0.9668, 0.3105, 0.9473], ["Si", 0.78, 0.1371, 0.7793], ["O", 0.2307, 0.8544, 0.9584], ["O", 0.6022, 0.0412, 0.8578], ["Si", 0.0119, 0.1685, 0.6455], ["O", 0.1989, 0.4144, 0.759], ["O", 0.6027, 0.4955, 0.838], ["Ti", 0.6056, 0.449, 0.7403], ["O", 0.0854, 0.1589, 0.6748], ["Si", 0.6937, 0.8064, 0.8948], ["O", 0.7454, 0.4864, 0.6754], ["Ti", 0.5556, 0.3858, 0.6582], ["O", 0.8324, 0.1671, 0.9606], ["Si", 0.4185, 0.109, 0.7], ["O", 0.7574, 0.2463, 0.6855], ["O", 0.5401, 0.9687, 0.9613], ["Ti", 0.4801, 0.826, 0.7958], ["Ti", 0.9747, 0.0209, 0.7689], ["O", 0.852, 0.7702, 0.8195], ["Ti", 0.6539, 0.0421, 0.9301], ["O", 0.3058, 0.248, 0.9685], ["Ti", 0.5233, 0.3744, 0.8039], ["O", 0.5241, 0.2681, 0.6893], ["O", 0.0647, 0.5203, 0.7868], ["Ti", 0.9327, 0.6194, 0.6573], ["O", 0.9707, 0.5367, 0.8944], ["O", 0.3354, 0.6827, 0.7754], ["O", 0.8208, 0.695, 0.9619], ["O", 0.9478, 0.2996, 0.9135], ["Si", 0.5123, 0.1065, 0.7637], ["O", 0.4525, 0.2307, 0.9271], ["O", 0.1357, 0.3127, 0.6319], ["O", 0.8067, 0.6494, 0.6333], ["Ti", 0.6586, 0.0753, 0.6662], ["Si", 0.3467, 0.2264, 0.9037], ["O", 0.7152, 0.8308, 0.633], ["Si", 0.6132, 0.3026, 0.9361], ["O", 0.4724, 0.6485, 0.6862], ["O", 0.0435, 0.0369, 0.9604], ["O", 0.9821, 0.4499, 0.9613], ["O", 0.5216, 0.2456, 0.7788], ["O", 0.4363, 0.089, 0.7332], ["Ti", 0.8454, 0.3611, 0.8905], ["O", 0.1498, 0.5896, 0.7331], ["O", 0.2872, 0.877, 0.8556], ["Ti", 0.4614, 0.8689, 0.8687], ["O", 0.872, 0.8354, 0.7608], ["Ti", 0.64, 0.7771, 0.7039], ["O", 0.2483, 0.8539, 0.6319], ["O", 0.2651, 0.0854, 0.6919], ["O", 0.3471, 0.6663, 0.6374], ["O", 0.3032, 0.1714, 0.6382], ["Ti", 0.3505, 0.8315, 0.6561], ["Si", 0.7928, 0.3977, 0.6971], ["O", 0.4573, 0.0077, 0.6812], ["O", 0.6113, 0.3072, 0.6329], ["O", 0.806, 0.8146, 0.6873], ["O", 0.8005, 0.8074, 0.8704], ["O", 0.8579, 0.1565, 0.6391], ["Si", 0.5513, 0.3675, 0.8613], ["O", 0.3051, 0.0866, 0.8858], ["Si", 0.1362, 0.5761, 0.6994], ["O", 0.6994, 0.4681, 0.9307], ["Ti", 0.6859, 0.7231, 0.7638], ["O", 0.1108, 0.5624, 0.8452], ["O", 0.4392, 0.9693, 0.7828], ["O", 0.542, 0.5374, 0.9615], ["Ti", 0.3374, 0.8116, 0.9367], ["O", 0.6924, 0.3903, 0.8749], ["O", 0.6874, 0.0144, 0.8028], ["O", 0.6137, 0.2593, 0.9681], ["Ti", 0.1168, 0.6771, 0.8733], ["O", 0.8505, 0.5167, 0.8222], ["O", 0.014, 0.8005, 0.6612], ["Ti", 0.969, 0.4535, 0.8203], ["O", 0.7358, 0.9482, 0.9141], ["O", 0.7416, 0.4068, 0.7284], ["Si", 0.6838, 0.599, 0.943], ["O", 0.159, 0.1247, 0.7583], ["O", 0.4939, 0.4937, 0.6361], ["Si", 0.1893, 0.5557, 0.7645], ["O", 0.4371, 0.794, 0.8314], ["O", 0.9654, 0.5144, 0.6921], ["O", 0.3443, 0.683, 0.9584], ["O", 0.6001, 0.7506, 0.792], ["O", 0.3529, 0.3545, 0.6761], ["O", 0.5462, 0.7714, 0.8799], ["O", 0.6343, 0.8279, 0.7388], ["Ti", 0.8212, 0.6411, 0.8445], ["O", 0.8708, 0.3075, 0.8547], ["O", 0.1092, 0.3021, 0.9591], ["O", 0.9899, 0.7327, 0.8615]]}, "definitions": "The barrier for holes is the channel's valence edge less the insulator's, and that for electrons is the insulator's conduction edge less the channel's. By our own rule, the glass's valence edge passes over one filled level for every 20 anions, which in oxides usually puts it 0.2 to 0.7 eV under the highest, and with nitrogen can put it further. Its conduction edge passes over up to as many empty levels that are spread over fewer than ten atoms.", "run_times": ["r²SCAN and HSE06 on the channel's crystal (4 atoms): 11 s on 16 vCPUs (Intel Xeon).", "melt, quench and vibrations of the glass with PET-MAD, 6 runs (105 atoms): 3,016 to 3,149 s each on 4 vCPUs (AMD EPYC).", "r²SCAN relaxation of the glass in the DFT code, 6 runs (105 atoms): 225 to 812 s each on 16 vCPUs (AMD EPYC, Intel Xeon).", "levels of the glass in the DFT code, once with HSE06 and twice with dielectric-dependent PBE0, 6 runs (105 atoms): 251 to 456 s each on 16 vCPUs (AMD EPYC, Intel Xeon).", "melt and quench of the insulator on the channel with PET-MAD, 10 runs (291 atoms): 1,363 to 3,841 s each on 16 vCPUs (AMD EPYC).", "r²SCAN relaxation of the stack in the DFT code, 10 runs (381 atoms): 324 to 1,009 s each on 16 vCPUs (AMD EPYC, Intel Xeon)."]}